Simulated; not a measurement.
{"formula": "AgAlTeSe", "space_group": "I2_12_12_1", "property": "piezoelectric response", "method": {"name": "r²SCAN+rVV10, from the Berry phases and stresses of strained cells, the Born charges and the vibrations at Γ, at 0 K, with the response to a field in r²SCAN", "program": "dft", "known_error": "In our tests of r²SCAN on three crystals like wurtzite, d₃₃ was 2 to 20% from the measured one, and a soft crystal's coefficients, or those whose electrons' and atoms' parts largely cancel, can be much further off."}, "notes": ["The coefficients are the independent ones of one domain, in Voigt's notation, with x along a and y in the plane of a and b. e is for a held strain, and d for a free crystal.", "The values leave out spin–orbit coupling.", "The remaining notes are on the crystal's structure and ground state.", "r²SCAN+rVV10 puts Cu's and Ag's filled d levels too high, so such a compound's gap is typically 0.6 to 1.1 eV too narrow, and can close.", "With spin–orbit coupling a gap in r²SCAN+rVV10 is usually too narrow, so it needn't be nearer the real one than the gap without."], "caution": "Some of these results are doubtful; see the notes after them.", "structure": {"cell": {"a": 6.078, "b": 6.281, "c": 11.382}, "sites": [["Ag", "4c", 0, 0.25, 0.1107], ["Al", "4c", 0, 0.25, 0.6164], ["Te", "4a", 0.7328, 0, 0.25], ["Se", "4b", 0.25, 0.9593, 0]], "relaxed_in": "r²SCAN+rVV10", "starting_structure": "a calculated one, made by putting other elements into a structure from the Materials Project or the Crystallography Open Database and relaxing it with the learned potential PET-OMat"}, "values": {"largest_longitudinal_e_C_per_m2": 0.21, "largest_longitudinal_d_pC_per_N": 5.3, "largest_shear_d_pC_per_N": 12.7, "size_of_hydrostatic_d_pC_per_N": 0.0, "largest_longitudinal_g_mV_m_per_N": 64.1, "largest_thickness_coupling_k2_percent": 0.7, "largest_shear_thickness_coupling_k2_percent": null, "largest_clamped_film_e31f_C_per_m2": 0.27, "largest_harvesting_figure_GPa": 0.9, "e_C_per_m2": {"e14": 0.25, "e25": 0.24, "e36": 0.06}, "d_pC_per_N": {"d14": 12.7, "d25": 12.3, "d36": 2.3}, "elastic_constants_GPa": {"C11": 67.8, "C12": 45.6, "C13": 46.1, "C22": 73.0, "C23": 48.5, "C33": 63.0, "C44": 20.1, "C55": 19.2, "C66": 24.0}}, "ground_state": {"method": "r²SCAN+rVV10", "program": "dft", "energy_above_hull_meV_per_atom": 27, "magnetic_order": "none"}, "notes_on_the_results": {"notes": ["The longitudinal e is largest in size along (x, y, z) = (0.58, 0.58, 0.58), at +0.21 C/m². Of that, −0.61 comes from the electrons with the atoms held, and +0.82 from the atoms' shifts.", "A plate's most nearly longitudinal thickness vibration has a coupling k² of up to 0.7%, with the plate's normal along (x, y, z) = (0.57, 0.57, 0.59). Along it, the static permittivity with the cell held is 9.0, and the stiffness against stretching is 82 GPa. A shear thickness vibration's k² is too unsure to count as a result, since a small error in the forces would change it by more than a quarter.", "In a film that its substrate holds in the plane, the transverse coefficient e₃₁,f, which is the charge on its faces for a stretch in the plane, is up to 0.27 C/m² in size, with the film's normal along (x, y, z) = (0.58, 0.52, 0.63). With that normal, e₃₁,f is −0.27 C/m² for a stretch along (x, y, z) = (−0.37, −0.52, 0.77), against −0.15 for one across that. Of the −0.27, +0.56 comes from the electrons with the atoms held, and −0.83 from the atoms' shifts. The harvesting figure e₃₁,f²/ε is up to 0.9 GPa, with the normal along (x, y, z) = (0.57, 0.52, 0.63), where the film's relative permittivity is 9.1.", "In size, the largest longitudinal d is 5.3 pC/N, along (x, y, z) = (0.58, 0.58, 0.58). The largest voltage coefficient g of a plate with electrodes on its faces, which is d over the free crystal's permittivity, both along its normal, is 64.1 mV m/N, along (x, y, z) = (0.57, 0.57, 0.59). The largest shear coefficient of any cut is 12.7 pC/N in size, with the field along a, and the shear in the plane normal to the field. The crystal isn't polar, so an equal pressure on all sides gives no polarisation.", "Those oversensitive figures came out as follows: the shear k² 3.7%.", "The electrons' and the atoms' parts largely cancel, so e and the figures that follow from it are rough."]}, "run_times": {"this_property": ["r²SCAN+rVV10 finite-difference Γ-point phonons with their ground state (8 atoms, 72 k-points): 41 s on 16 vCPUs (AMD EPYC).", "r²SCAN DFPT permittivity and Born charges with their ground state (8 atoms, 72 k-points, further k-points of its own for the field's response): 24 s on 16 vCPUs (AMD EPYC).", "r²SCAN+rVV10 single point with Berry-phase polarisation, 7 runs (8 atoms, 6×6×6 k-mesh): 78 s to 5.3 min each on 4 vCPUs, summing to 32 min.", "Together these used 2.4 vCPU-hours."]}}